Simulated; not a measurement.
{"formula": "La2Ir3PtSi4", "space_group": "P-4m2", "property": "plasma frequency and Fermi velocity", "method": {"name": "r²SCAN", "program": "The DFT code and BoltzTraP2 26.3.1", "known_error": "In our tests on 28 metals, its plasma frequencies missed the measured ones by 13% in the median and were mostly too high, most of all in the magnets Fe and FeSn, at 1.7 and 2.6 times the measured."}, "notes": ["BoltzTraP2 interpolated the bands from 126 irreducible k-points. The sums over the Fermi surface are at 300 K, without spin–orbit coupling. The plasma frequency is Drude's, unscreened. All electrons are taken to have one mean free path λ, which isn't calculated. Correlations that make electrons heavier are left out."], "structure": {"cell": {"a": 4.198, "c": 10.072}, "sites": [["La", "2g", 0, 0.5, 0.2596], ["Ir", "1a", 0, 0, 0], ["Ir", "2g", 0, 0.5, 0.6251], ["Pt", "1b", 0.5, 0.5, 0], ["Si", "1c", 0.5, 0.5, 0.5], ["Si", "1d", 0, 0, 0.5], ["Si", "2g", 0, 0.5, 0.8659]], "relaxed_in": "r²SCAN", "starting_structure": "a calculated one from the Alexandria database"}, "values": {"plasma_frequency_eV": 3.92, "rms_fermi_velocity_1e5_m_per_s": 4.73, "resistivity_times_mean_free_path_1e-16_ohm_m2": 16.1, "lowest_plasma_frequency_eV": 2.04, "highest_plasma_frequency_eV": 4.59, "resistivity_times_mean_free_path_along_best_axis_1e-16_ohm_m2": 12.0, "resistivity_times_mean_free_path_along_worst_axis_1e-16_ohm_m2": 51.8}, "ground_state": {"method": "r²SCAN", "program": "dft", "energy_above_hull_meV_per_atom": 64, "magnetic_order": "none"}, "notes_on_the_results": {"notes": ["The plasma frequency is 4.59 eV in the ab plane and 2.04 along c, with a root mean square of 3.92. On their own k-mesh, these sums have 0.47 states per eV and atom at the Fermi level.", "The resistivity times λ is 12.0 × 10⁻¹⁶ Ω m² in the ab plane and 51.8 along c, with a harmonic mean of 16.1."]}, "run_times": {"this_property": ["r²SCAN single point with band energies (10 atoms, 256 k-points, bands at 50 k-points): 25 s on 4 vCPUs (AMD EPYC).", "r²SCAN single point with band energies, 2 runs (10 atoms, 256 k-points): 16 s (bands at 126 k-points) and 23 s (bands at 320 k-points) on 16 vCPUs (AMD EPYC).", "BoltzTraP2, band interpolation and Boltzmann transport, 2 runs (10 atoms, 7 bands): 4 s (50 irreducible k-points) and 4 s (126 irreducible k-points) on 4 vCPUs (AMD EPYC).", "Together these used 13 vCPU-minutes."]}}